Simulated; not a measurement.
{"formula": "Ag3PS4", "space_group": "Pmn2_1", "property": "point defect", "of": {"defect": "Ni on Ag's site", "site": ["Ag", "4b", 0.2245, 0.3006, 0.4476]}, "method": {"name": "DD-RSH-CAM supercell at one k-point, with the atoms held where r²SCAN left them after a search in PBEsol, and corrected for its size", "program": "VASP 6.6.1, with our DFT code for the band gap and the permittivities, and pydefect 0.10.1 for the correction", "known_error": "Only four levels of V to Ni in semiconductors were checked, which were 0.5 eV from measured ones on average and up to 1.2."}, "notes": ["Where Ni has a partly filled d or f shell, its levels are less sure, since its structures and spins are r²SCAN's, and a hybrid too can misplace such a shell.", "The remaining notes are on the crystal's structure and ground state.", "r²SCAN puts Cu's and Ag's filled d levels too high, so such a compound's gap is typically 0.6 to 1.1 eV too narrow, and can close."], "caution": "Some of these results are doubtful; see the notes after them.", "values": {"host_band_gap_eV": 2.67, "stable_charges": [1, 0], "transition_levels": [{"charges": "+1/0", "above_valence_band_eV": 2.03, "below_conduction_band_eV": 0.64}]}, "structure": {"cell": {"a": 7.64, "b": 6.902, "c": 6.518}, "sites": [["Ag", "2a", 0, 0.1469, 0], ["Ag", "4b", 0.2245, 0.3006, 0.4476], ["P", "2a", 0, 0.806, 0.4711], ["S", "2a", 0, 0.0776, 0.6022], ["S", "2a", 0, 0.8084, 0.157], ["S", "4b", 0.2202, 0.6577, 0.5694]], "relaxed_in": "r²SCAN", "starting_structure": "a measured one from the Crystallography Open Database"}, "ground_state": {"method": "r²SCAN", "program": "our DFT code", "energy_above_hull_meV_per_atom": 0, "magnetic_order": "none"}, "notes_on_the_results": {"notes": ["Charges from +3 to −1 were calculated, in a supercell of 48 atoms whose images lie 9.5 Å apart. There, at one mean-value k-point, away from Γ, VASP relaxed 22 defect structures with PBEsol, and then, with r²SCAN, the best at each charge that the defect held. A relaxation stops, often at its first step in the second functional, once it is predicted to gain under 4 meV more in the first or 8 meV in the second, and that gain is counted. One that runs out of steps may have up to 50 meV left. The size correction (after Kumagai and Oba) uses a static permittivity of 8.8 to 9.7 by axis. Of two sites it is on the one that is lowest at a charge of +1, by 0.17 eV in PBEsol. Its other charges were started only there, and on another site its levels may differ.", "VASP then ran DD-RSH-CAM on three of the defect's structures and on the perfect cell, with the atoms held. Those are the states that were stable in r²SCAN or might become so, and the hybrid hasn't tested any other charge. The valence-band top is the perfect cell's highest level, moved by r²SCAN's step from its k-point to the true top, and the gap of 2.7 eV is DD-RSH-CAM's by our DFT code. DD-RSH-CAM's share of exact exchange falls from 100% at short range to 16% at long range, which is the inverse of the crystal's electronic permittivity, and is half way between at 0.4 Å.", "As the Fermi level rises through the gap, the defect's charge goes from +1 to 0. (+1/0) lies 2.03 eV above the valence-band top and 0.64 eV below the conduction-band bottom. No negative state was found to be stable in the gap.", "Counting from the valence-band top, the study from r²SCAN's energies, in HSE06's gap of 2.2 eV, has (+1/0) at 0.67 eV; (0/−1) at 1.83 eV. That puts (+1/0) 1.57 eV and (0/−1) 0.41 eV below HSE06's conduction-band bottom.", "At a charge of +1, with two unpaired electrons and 95% of the atoms' spin on one Ni, it has 4 S at 2.29 to 2.40 Å, where Ag had 4 S at 2.52 to 2.62 Å, and lies 0.3 Å off the site. At a charge of 0, with one unpaired electron and 96% of the atoms' spin on one Ni, it has 4 S at 2.28 to 2.37 Å, where Ag had 4 S at 2.52 to 2.62 Å.", "At a charge of 0, DD-RSH-CAM leaves a force of 0.8 eV/Å, net of any in the perfect cell, on an atom, so that state might gain up to some tenths of an eV by relaxing.", "Places off the site weren't searched at a charge of +1, and so small an ion may lie lower at one. Only the nearest neighbours are listed, so longer bonds may be left out."]}, "run_times": {"this_property": ["Our DFT code, r²SCAN DFPT permittivity and Born charges with their ground state (16 atoms, 48 k-points, further k-points of its own for the field's response): 68 s on 16 vCPUs (AMD EPYC).", "Our DFT code, RPA@r²SCAN dielectric matrix at one q-point with its ground state (16 atoms, 2 k-points, 1,434 empty bands, 150 eV screening cutoff): 40 s on 16 vCPUs (AMD EPYC).", "Our DFT code, DD-RSH-CAM single point (16 atoms, 36 k-points): 78 s on 16 vCPUs (AMD EPYC).", "Our DFT code, r²SCAN single point (16 atoms, 36 k-points): 15 s on 4 vCPUs (AMD EPYC).", "Our DFT code, HSE06 single point (16 atoms, 36 k-points): 75 s on 16 vCPUs (AMD EPYC).", "Our DFT code, r²SCAN single point with band energies (16 atoms, 54 k-points, bands at 4 k-points): 18 s on 4 vCPUs (AMD EPYC).", "Our DFT code, r²SCAN DFPT Γ-point phonons, permittivity and Born charges with their ground state (16 atoms, 48 k-points, further k-points of its own for the field's response): 1.9 min on 16 vCPUs (AMD EPYC).", "pydefect, finite-size charge corrections, 24 runs: 2 to 3 s each on 4 vCPUs, summing to 54 s.", "Its runs, timed or not, include those on the perfect crystal, and the semilocal search for the defect's structures."]}}